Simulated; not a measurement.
{"formula": "Pt5AuZn4", "space_group": "P4/mmm", "property": "Bader charges", "method": {"name": "r²SCAN, with Bader's analysis of the density", "program": "our DFT code", "known_error": "In our tests on over 100 crystals, our DFT code's and VASP's mean charges of an element differed by 0.01 e in the median, and by about 0.3 e at most, in perchlorates, where our DFT code's match a calculation with all the electrons."}, "notes": ["Sites are numbered by element in the order of the structure's list, and are given only where an element's atoms differ by 0.05 e or more.", "A Bader charge is not an oxidation state: in a salt it's usually smaller, and in an alloy it also counts how the atoms share the space.", "Our own script averages the atoms' charges, and gives any maximum of the density on a bond between two like atoms of a non-metal or metalloid to those atoms.", "Electrons between the atoms, as in an electride, count as an atom's unless the density has a maximum there.", "The values leave out spin–orbit coupling."], "structure": {"cell": {"a": 2.868, "c": 17.735}, "sites": [["Pt", "1a", 0, 0, 0], ["Pt", "2g", 0, 0, 0.1938], ["Pt", "2g", 0, 0, 0.3849], ["Au", "1d", 0.5, 0.5, 0.5], ["Zn", "2h", 0.5, 0.5, 0.0972], ["Zn", "2h", 0.5, 0.5, 0.2916]], "relaxed_in": "r²SCAN", "starting_structure": "a calculated one from the Alexandria database"}, "values": {"mean_charges_e": {"Pt": -0.55, "Au": 0.02, "Zn": 0.68}, "charges_of_unlike_sites_e": {"Pt1": -0.67, "Pt2": -0.66, "Pt3": -0.38}, "mean_basin_volumes_Å3": {"Pt": 17.9, "Au": 16.6, "Zn": 10.0}}, "ground_state": {"method": "r²SCAN", "program": "our DFT code", "energy_above_hull_meV_per_atom": 12, "magnetic_order": "none"}, "run_times": {"this_property": ["Our DFT code, r²SCAN single point with Bader charges (10 atoms, 576 k-points): 69 s on 4 vCPUs (Intel Xeon)."]}}